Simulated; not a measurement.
{"material": "amorphous In₂O₃", "defect": "Zr in place of In", "method": "These results are calculated by density functional theory, in the hybrid HSE06 unless a key names another functional. The film is modelled by 6 periodic cells, with no surface, which were chosen from 8 for a low energy and a wide gap. First the learned potential PET-MAD-S 1.6 quenched them from the melt at about 60 K/ps, with springs to keep hot anions from pairing. r²SCAN then aged each by keeping whichever of over 100 local disturbances lowered it, and r²SCAN+rVV10 relaxed it to zero stress. Plain r²SCAN then relaxed its atoms once more. Each site is a random In atom of a cell. The film only relaxes about the defect, and isn't melted or annealed with it, so an impurity that was there during growth may be bonded otherwise. Our plane-wave PAW DFT code relaxed each charge at fixed volume and spin, first in r²SCAN (500 eV) from distorted starts and from the neighbouring charges' structures, and then in HSE06 (450 eV) from the best of those, at the k-point (¼, ¼, ¼), with Γ too for the band edges. Spin–orbit coupling and zero-point motion are left out. Charged cells have Kumagai and Oba's correction, and vertical levels that of Gake et al., both in our own code, with the film's dielectric constants from perturbation theory in r²SCAN, at Γ in one to three of its cells.", "known_error": "In our tests, mostly on vacancies, H and main-group guests in oxides and nitrides, a site's thermodynamic level in HSE06 moved by 0.05 eV in VASP at the same structures (root mean square), by 0.2 in a cell four times as large, and by 0.2 with 60% more starts, which moved a mean of six sites by 0.1. Most hardly moved, and a few by 1 eV or more. Those starts moved HSE06's vertical levels by 0.4 eV, and formation energies in both HSE06 and r²SCAN by 0.2, apart from two sites in Si₃N₄. Where we compared them, HSE06's gaps of such cells lay from about 1.5 eV under measured ones (SiO₂ and AlN) to about 1 over (Nb₂O₅), so whether a level near an edge is in a real film's gap isn't settled.", "check_against_measurements": "In HSE06, eleven vertical levels in amorphous oxides were 0.9 eV from measured absorption, photoemission and detrapping energies (root mean square), which misses our bar of 0.6, though an absorption also has the attraction that these leave out. The error in a change was 1.2 eV, against 2.1 for predicting none. HSE06's thermodynamic levels in two silicate glasses failed against redox potentials in melts: under 80% of pairs were in order, and changes were worse than predicting none. A melt compensates each charge and these cells don't, and the errors follow the defect's charge, by about 1 eV for each unit.", "definitions": "A level is the Fermi level at which two relaxed charges are equal in energy, whatever barrier lies between them. A vertical level keeps the atoms of its first charge, and has no attraction between electron and hole. Each method's edges are its own highest filled and lowest empty levels of the same cell with nothing added. They can be tail states, and they and the film's own traps can lie on the miscoordinated atoms that a fast quench leaves. U is the level at which a charge gains an electron less that at which it loses one. It is given only at sites where every carrier is on or beside the defect, and the spin on the Zr changes in both steps with no bond between anions made or broken, so its mean needn't be the difference of the mean levels. A carrier counts as spread if under about half of it lies in a sphere of 15 atoms' volume. So small a cell can't hold a shallow, hydrogen-like state. A state with no unpaired electron is spin-restricted. Each method has its own state of each charge, which is the lowest that it found, except that one with a spread carrier has to be 0.7 eV lower to count, and one with a carrier trapped elsewhere 0.5 eV. Charges that weren't tried can be lower, as the film itself can trap further carriers. A bond is any contact within 0.45 Å of the covalent radii's sum that no third atom bridges at over 80°. Formation energies have the Fermi level at the method's own valence edge, and exchange atoms with ω-Zr and tetragonal In. They leave out what the glass itself gained, where undoing the defect shows a gain. If the Zr held all the change, its formal valence would be the charge plus 3. An atom's spin or share is that in its Voronoi cell.", "charges_tried": ["+1", "0", "−1"], "site": "1 of 6", "place_angstrom": [10.49, 5.0, 2.98], "bonds_of_the_In_that_was_there_in_r2scan": "O at 2.05, O at 2.06, O at 2.13, O at 2.32, O at 2.34, O at 2.52 Å", "the_host_cells_atoms_by_number_of_bonds_in_r2scan": {"In": {"5": 13, "6": 28, "7": 1}, "O": {"3": 12, "4": 51}}, "structure_before_relaxing_made_from_the_r2scan_host": {"lattice_angstrom": [[11.032, 0.12, -0.12], [0.121, 11.403, -0.137], [-0.122, -0.139, 10.785]], "positions_angstrom": {"In1": [1.84, 6.7, 9.29], "In2": [9.65, 4.87, 6.31], "In3": [7.88, 2.33, 7.94], "In4": [6.54, 10.0, 7.52], "In5": [6.27, 4.1, 5.9], "In6": [9.14, 10.82, 5.7], "In7": [1.48, 9.78, 8.03], "In8": [4.71, 3.44, 9.56], "In9": [9.07, 2.32, 4.21], "In10": [7.63, 8.54, 10.56], "In11": [1.3, 7.07, 5.53], "In12": [3.9, 9.38, 10.35], "In13": [7.4, 5.58, 8.67], "In14": [5.98, 8.79, 2.44], "In15": [9.4, 11.39, 9.0], "In16": [10.43, 6.89, 0.0], "In17": [6.09, 0.4, -0.04], "In18": [8.51, 10.86, 2.52], "In19": [4.2, 5.75, 4.13], "In20": [5.63, 0.68, 4.68], "In21": [3.38, 11.33, 2.55], "In22": [8.11, 2.72, 0.98], "In23": [0.84, 10.87, 4.02], "In24": [10.73, 3.53, 9.24], "In25": [0.56, 1.65, 6.93], "In26": [2.47, 4.25, 6.71], "In27": [9.64, 7.98, 3.02], "In28": [0.61, 9.61, 0.47], "In29": [5.18, 3.11, 2.17], "In30": [4.46, 6.92, 7.6], "In31": [0.08, 1.75, 1.26], "In32": [7.37, 5.61, 2.56], "In33": [3.83, 9.44, 5.34], "In34": [2.07, 2.82, 3.87], "In35": [2.38, 7.63, 2.38], "In36": [2.73, 0.99, 10.05], "In37": [7.23, 7.51, 5.22], "In38": [3.84, 1.33, 7.13], "In39": [9.63, 8.28, 7.76], "In40": [2.28, 4.39, 0.65], "In41": [5.04, 6.34, 0.45], "O42": [11.32, 8.32, 9.04], "O43": [1.25, 2.34, 10.48], "O44": [8.19, 3.18, 5.94], "O45": [7.68, 1.35, 9.94], "O46": [2.03, 0.44, 7.96], "O47": [2.35, 4.81, 4.66], "O48": [10.49, 6.82, 6.45], "O49": [4.59, 5.3, 6.25], "O50": [3.22, 8.25, 8.75], "O51": [1.77, 9.74, 2.3], "O52": [2.76, 11.08, 4.61], "O53": [3.21, 3.07, 8.21], "O54": [5.43, 2.2, 6.05], "O55": [7.74, 0.29, 7.35], "O56": [4.25, 8.27, 1.21], "O57": [9.4, 1.28, 2.34], "O58": [3.17, 7.62, 4.33], "O59": [4.07, -0.02, 0.77], "O60": [2.27, 2.23, 5.83], "O61": [5.77, 9.8, 9.49], "O62": [5.76, 6.7, 9.25], "O63": [0.51, 6.91, 3.53], "O64": [2.31, 6.27, 7.27], "O65": [6.32, 3.76, 8.32], "O66": [4.71, 1.2, 9.24], "O67": [3.56, 5.47, -0.8], "O68": [9.75, 8.83, 0.98], "O69": [7.11, 10.25, 1.09], "O70": [8.75, 7.01, 9.4], "O71": [9.45, 6.16, 1.63], "O72": [8.15, 9.0, 6.35], "O73": [1.39, 7.55, 0.58], "O74": [6.29, 4.51, 0.84], "O75": [9.89, 3.36, 0.29], "O76": [3.86, 2.96, 0.55], "O77": [7.71, 0.51, 4.41], "O78": [5.44, 8.33, 6.4], "O79": [8.49, 3.82, 2.78], "O80": [10.48, 10.32, 7.35], "O81": [6.51, 1.6, 1.68], "O82": [0.45, 3.77, 7.38], "O83": [7.8, 9.0, 3.48], "O84": [1.85, 9.01, 6.16], "O85": [5.81, 4.33, 3.77], "O86": [10.61, 3.81, 4.65], "O87": [10.48, 0.92, 5.24], "O88": [7.49, 5.86, 6.55], "O89": [0.61, 5.17, 10.15], "O90": [10.02, 1.73, 8.23], "O91": [4.06, 1.83, 3.42], "O92": [5.01, 10.98, 6.34], "O93": [8.71, 6.36, 4.12], "O94": [8.34, 9.6, 8.96], "O95": [6.86, 7.3, 1.11], "O96": [2.03, 10.34, 10.03], "O97": [5.9, 6.99, 3.65], "O98": [10.11, 9.96, 3.85], "O99": [1.35, 1.07, 2.79], "O100": [1.04, 3.75, 2.24], "O101": [5.05, 10.3, 3.54], "O102": [3.52, 5.69, 2.01], "O103": [8.98, 4.29, 8.34], "O104": [10.66, 11.5, -0.05], "Zr105": [10.49, 5.0, 2.98]}}, "gap_in_hse06_ev": 2.2, "gap_in_r2scan_ev": 1.18, "levels": [{"charges": "+1/0", "above_valence_edge_in_hse06_ev": null, "below_conduction_edge_in_hse06_ev": null, "notes_on_hse06": ["Here there is no value, as a carrier is spread over the cell at charge 0."]}, {"charges": "0/−1", "above_valence_edge_in_hse06_ev": null, "below_conduction_edge_in_hse06_ev": null, "notes_on_hse06": ["Here there is no value, as a carrier is spread over the cell at charge 0 and −1."]}], "states_in_hse06": [{"charge": "+1", "unpaired_electrons": 0, "lowest_of_the_charges_tried_at_fermi_levels": "throughout the gap", "formation_energy_in_r2scan_ev": -6.96, "correction_included_in_hse06_ev": 0.15, "bonds_of_the_added_Zr": "O at 1.98, O at 2.03, O at 2.03, O at 2.17, O at 2.25, O at 2.48 Å", "unpaired_electrons_tried_in_either_method": [0], "starts": {"HSE06": 1, "r²SCAN": 6}, "largest_force_ev_per_angstrom": 0.022, "relaxed_positions_of_atoms_that_moved_over_0.15_angstrom": {"O86": [10.49, 3.95, 4.68]}}, {"charge": "0", "unpaired_electrons": 1, "carriers": "some spread over the cell", "bonds_of_the_added_Zr": "O at 1.98, O at 2.03, O at 2.03, O at 2.17, O at 2.25, O at 2.47 Å", "atoms_with_most_spin": [{"atom": "In20", "spin": 0.02, "from_the_added_atom_angstrom": 6.8, "bonds": "O at 2.05, O at 2.10, O at 2.17, O at 2.21, O at 2.30 Å"}], "unpaired_electrons_tried_in_either_method": [1], "starts": {"HSE06": 2, "r²SCAN": 7}, "largest_force_ev_per_angstrom": 0.021, "relaxed_positions_of_atoms_that_moved_over_0.15_angstrom": {"O79": [8.63, 3.87, 2.79], "O86": [10.49, 3.95, 4.68]}}, {"charge": "−1", "unpaired_electrons": 0, "carriers": "some spread over the cell", "bonds_of_the_added_Zr": "O at 1.98, O at 2.03, O at 2.03, O at 2.16, O at 2.24, O at 2.46 Å", "unpaired_electrons_tried_in_either_method": [0, 2], "starts": {"HSE06": 2, "r²SCAN": 10}, "largest_force_ev_per_angstrom": 0.022, "relaxed_positions_of_atoms_that_moved_over_0.15_angstrom": {"O79": [8.63, 3.88, 2.79], "O86": [10.5, 3.95, 4.67]}}]}